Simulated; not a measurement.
{"formula": "EuMg(CO3)2", "space_group": "R-3", "property": "Bader charges", "method": {"name": "r²SCAN, with Bader's analysis of the density", "program": "our DFT code", "known_error": "In our tests on over 100 crystals, our DFT code's and VASP's mean charges of an element differed by 0.01 e in the median, and by about 0.3 e at most, in perchlorates, where our DFT code's match a calculation with all the electrons."}, "notes": ["A Bader charge is not an oxidation state: in a salt it's usually smaller, and in an alloy it also counts how the atoms share the space.", "Our own script averages the atoms' charges, and gives any maximum of the density on a bond between two like atoms of a non-metal or metalloid to those atoms.", "The remaining notes are on the crystal's structure and ground state.", "r²SCAN can make the volume of a compound of divalent Eu 5% too small.", "r²SCAN puts europium's filled 4f states too high, so the real gap may be much wider than r²SCAN's.", "r²SCAN can choose the wrong magnetic order, or give one to a crystal that really has none."], "caution": "The crystal's structure or ground state is in some doubt; see the notes after the results.", "structure": {"cell": {"a": 4.91, "c": 16.433}, "sites": [["Eu", "3a", 0, 0, 0], ["Mg", "3b", 0, 0, 0.5], ["C", "6c", 0, 0, 0.2398], ["O", "18f", 0.0467, 0.4401, 0.9081]], "relaxed_in": "r²SCAN", "starting_structure": "a calculated one from the Open Quantum Materials Database"}, "values": {"mean_charges_e": {"Eu": 1.69, "Mg": 1.79, "C": 2.37, "O": -1.37}, "mean_basin_volumes_Å3": {"Eu": 18.5, "Mg": 4.6, "C": 3.2, "O": 14.1}}, "ground_state": {"method": "r²SCAN", "program": "our DFT code", "energy_above_hull_meV_per_atom": 13, "magnetic_order": "ferromagnetic", "kind_of_order_is_decided_in_this_method": false}, "notes_on_the_results": {"notes": ["The remaining notes are on the crystal's structure and ground state.", "The magnetic order is undecided, since the lowest states are too close to rank with confidence.", "The gap depends on the order: in r²SCAN and on the same k-points, another state, with opposed spins and no net moment, has a gap that is 0.11 eV wider."]}, "run_times": {"this_property": ["Our DFT code, r²SCAN single point with Bader charges (10 atoms, 8×8×8 k-mesh, spin-polarised): 24 s on 16 vCPUs (Intel Xeon)."]}}